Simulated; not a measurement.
{"step": "Zr(N(CH3)2)(Cp)* → Zr(Cp)* + N(CH3)2*", "abbreviations": {"Cp": "cyclopentadienyl, C5H5"}, "face": "ZrSi₂(021)", "about": "Part of a network of reactions for the thermal atomic layer deposition of ZrSi2 on itself. The slab was cut from the crystal at rev-vdW-DF2's lattice (a = 3.698, b = 14.789, c = 3.674 Å), and is 8.9 Å thick, with its lowest 56% of atoms held and Si outermost. In rev-vdW-DF2 it had the lowest surface energy, by only 2.8%, of 36 endings of 9 low-index faces that aren't polar, each in its smallest cell, at chemical potentials midway between those of the film's equilibria with its two neighbouring solids. In rev-vdW-DF2's tests of this slab with Cl, CO and an adatom, a finer k-mesh than the energies' moved an energy of adsorption by up to 0.02 eV (1.3%), a wider cell (where the site was the same) by 0.03 eV (2.3%), and more held layers by 0.10 eV (7.1%), where the percentages are of those energies' mean size. By rev-vdW-DF2's static energies this ending would take up more Si even at the film's Si-poor limit, so a lone fragment here binds to a face that would probably be partly covered.", "method": "Plane-wave PAW DFT in our DFT code. rev-vdW-DF2 made the structures and vibrations, from starts that learned potentials proposed, and r²SCAN+rVV10, optB88-vdW and RPBE are single points on those structures. optB88-vdW is close kin to rev-vdW-DF2, so their agreement shows little, and RPBE has no dispersion, so it binds large fragments too weakly. A star marks what is adsorbed. Each fragment is alone in its cell on a clean face, where a film that grows is crowded and rough. Energies are electronic, with no zero-point energy unless they say so. The slab is Zr18Si36, with its lowest 30 atoms held, in a cell of 0.92 nm² by 27.5 Å, with a dipole correction. Its k-mesh is 2×2 shifted for structures and 3×3 for energies, which are extrapolated from a Gaussian smearing of 0.2 eV. Each energy had a search for lower electronic states. rev-vdW-DF2's also tested for a magnet, and the other methods have spin only where it found one. Wavenumbers are with the slab held still, so by the reduced mass the stretch of a bond to one of its atoms is too low, by up to about half where that atom is much the lighter. Reactants and products are each at their lowest found, and apart, from runs that aren't among those timed here. Atoms count as bonded within 1.22 times the sum of their covalent radii plus 0.1 Å, and hollows of different stacking aren't told apart.", "search": "The learned potential PET-MAD began 18 scans and 40 guesses with the bonds half made, and refined the lowest, which it also tried at 24 other places. Another learned potential climbed from 32 copies of the lowest tops. DFT tried 2 of the lowest paths, and a lower one may exist. Moves between sites and conformers are taken to be faster than the step. One calculator jumped between all these structures, which is the likely cause of any warning on its trajectory's energy.", "known_errors": ["Against 15 barriers of small molecules on Ru, Rh, Ir and NiAl, derived from measurements (three are those of functionals that match molecular beams, one of them RPBE), the mean absolute error was 0.41 eV (46% of the mean size) in rev-vdW-DF2, 0.50 (55%) in r²SCAN+rVV10, 0.35 (39%) in optB88-vdW and 0.16 (18%) in RPBE. On average rev-vdW-DF2 put the 7 from the gas 0.56 eV (77%) too low, the 5 splittings on the surface 0.29 eV (31%) too low and the 3 recombinations 0.28 eV (22%) too high. In rev-vdW-DF2, 29 differences between them of over 0.2 eV (0.87 on average) were 58% off, and 86% had the right sign. So rev-vdW-DF2 missed our pass mark (0.2 eV and 25%, with differences under 50% off and 85% right in sign). RPBE met it. Trends between faces are barely tested. No measured case had a halogen, a precursor or a large ligand, or was on Mo or a silicide.", "In all 26 whole reactions that were checked against tabulated enthalpies (of metal halides, carbonyls and RuO₄), all four methods put the way from the gaseous precursor to the film too far uphill, by a mean 1.6 to 1.9 eV a molecule (47% to 57% of the mean size). Their spread doesn't show this error, and how it's shared among the steps is unknown.", "A random 162 steps were searched again on PET-MAD alone, about three times as hard and from another seed. In rev-vdW-DF2 its top was over 0.1 eV lower (about 14% of a typical barrier) in 24, and that much higher in 11. Only 10 of the lower ones were converged saddles that lead to the products, and those were at most 0.5 eV lower.", "As a test of the program alone, VASP made r²SCAN+rVV10 single points on the same structures for 1099 steps of smaller fragments without spin. Its barriers differed from our DFT code's by a mean 0.004 eV (0.6% of their mean size), and by at most 0.03."], "outcome": "The top is a saddle that was converged on DFT's forces, with a negative curvature along its mode. DFT relaxations from its two sides gave the structures before and after it. Those could stop at 0.05 eV/Å, so either may be a shelf and no true minimum.", "top_above_the_reactants_eV": {"rev-vdW-DF2": 0.3, "r²SCAN+rVV10": 0.28, "optB88-vdW": 0.27, "RPBE": -0.03, "range": "0.33 eV, 150% of their mean size (0.03 eV without RPBE)"}, "reaction_energy_eV": {"rev-vdW-DF2": -0.73, "r²SCAN+rVV10": -0.79, "optB88-vdW": -0.68, "RPBE": -0.91, "range": "0.23 eV, 30% of their mean size (0.11 eV without RPBE)", "signs": "agree"}, "rates": {"about": "By transition-state theory, at kT/h over the highest in free energy of the top and the two sides, with no tunnelling, diffusion or count of equivalent paths. Where two fragments meet, a constant is per site, and is to be multiplied by both coverages. The adsorbate's atoms vibrate harmonically on a rigid slab, with imaginary modes and those under 50 cm⁻¹ raised to that, which understates the entropy of what is loosely bound.", "°C": [200, 300, 400], "forward": {"rev-vdW-DF2_zero_point_change_to_the_top_eV": -0.01, "rev-vdW-DF2_prefactor_over_the_top_at_300_°C_per_s": "8.7e+12", "log10_rate_constant_per_s": {"rev-vdW-DF2": [9.8, 10.4, 10.8], "r²SCAN+rVV10": [9.9, 10.5, 10.9], "optB88-vdW": [10.1, 10.6, 11.0], "RPBE": [13.0, 13.1, 13.1], "range": [3.2, 2.7, 2.3], "range_without_RPBE": [0.3, 0.2, 0.2]}}, "backward": {"rev-vdW-DF2_zero_point_change_to_the_top_eV": -0.02, "rev-vdW-DF2_prefactor_over_the_top_at_300_°C_per_s": "4.9e+12", "log10_rate_constant_per_s": {"rev-vdW-DF2": [2.0, 3.9, 5.2], "r²SCAN+rVV10": [1.5, 3.4, 4.8], "optB88-vdW": [2.7, 4.5, 5.7], "RPBE": [3.2, 5.0, 6.2], "range": [1.7, 1.6, 1.4], "range_without_RPBE": [1.2, 1.1, 0.9]}}}, "in_rev-vdW-DF2": {"apart": {"Zr(N(CH3)2)(Cp)*": "Zr to 3 Si and 3 Zr; N to 1 Zr", "Zr(Cp)*": "Zr to 4 Si and 2 Zr", "N(CH3)2*": "N to 1 Si and 1 Zr"}, "along_the_path": {"before": {"eV_against_the_top_on_the_structures_mesh": -0.03, "parting_Zr1–N6_Å": 2.53, "bonded": "Zr to 4 Si and 2 Zr; N to 1 Si"}, "top": {"eV_against_the_top_on_the_structures_mesh": 0.0, "parting_Zr1–N6_Å": 2.88, "bonded": "Zr to 4 Si and 2 Zr; N to 1 Si"}, "after": {"eV_against_the_top_on_the_structures_mesh": -0.28, "parting_Zr1–N6_Å": 3.93, "bonded": "Zr to 4 Si and 3 Zr; N to 1 Si"}}, "at_the_top": {"bonds_to_the_slab_Å": {"Zr1–Si(s)": [2.72, 2.72, 2.96, 3.07], "Zr1–Zr(s)": [3.29, 3.3], "N6–Si(s)": [1.81]}, "own_bonds_Å": {"C2–N6": 1.47, "N6–C7": 1.47, "Zr1–C11": 2.54, "Zr1–C13": 2.5, "C11–C13": 1.42, "Zr1–C15": 2.5, "C13–C15": 1.43, "Zr1–C17": 2.54, "C15–C17": 1.42, "Zr1–C19": 2.56, "C11–C19": 1.42, "C17–C19": 1.42}, "bader_charge_e": 0.28, "bader_charges_e": {"Zr1": 1.52, "C2": 0.31, "N6": -1.37, "C7": 0.31, "C11": -0.14, "C13": -0.17, "C15": -0.16, "C17": -0.14, "C19": -0.15}, "work_function_eV": {"clean": 4.95, "with_it": 3.88}, "d_band_centre_of_the_bonded_atoms_when_clean_eV": 1.31, "largest_move_of_a_slab_atom_Å": 0.49, "wavenumbers_cm-1": "45i 36 52 75 85 111 132 146 152 228 251 270 273 285 295 297 338 521 591 597 766 777 794 825 828 863 884 907 996 1004 1020 1047 1048 1068 1117 1120 1123 1205 1244 1349 1355 1378 1403 1417 1419 1421 1432 1435 1452 2872 2874 2941 2942 3001 3003 3106 3132 3136 3147 3160", "structure_Å": "Zr1 0.00 0.00 1.08; C2 -3.25 0.76 2.76; H3 -3.42 -0.22 2.28; H4 -4.22 1.30 2.80; H5 -2.92 0.59 3.80; N6 -2.24 1.53 2.03; C7 -1.96 2.78 2.74; H8 -2.84 3.45 2.74; H9 -1.12 3.31 2.27; H10 -1.70 2.57 3.79; C11 0.59 -1.77 2.80; H12 0.37 -2.81 2.60; C13 -0.27 -0.83 3.42; H14 -1.28 -1.03 3.78; C15 0.42 0.41 3.51; H16 0.05 1.33 3.95; C17 1.71 0.24 2.94; H18 2.48 1.00 2.85; C19 1.82 -1.11 2.50; H20 2.69 -1.56 2.03; Si(s) 0.39 -0.26 -1.96; Zr(s) -0.15 2.42 -1.16; Zr(s) -2.29 -0.77 -1.16; Si(s) -0.02 -2.26 -0.43; Si(s) 2.09 0.89 -0.41; Si(s) -2.35 1.58 0.22"}}, "run_times": ["a search for a fragment's poses with the learned potential PET-MAD (74 atoms): 669 s on 16 vCPUs (AMD EPYC).", "a search for a step's saddles with the learned potential PET-MAD (74 atoms): 495 s on 16 vCPUs (AMD EPYC).", "rev-vdW-DF2 search for a saddle and its ends in our DFT code, with the learned potential PET-MAD choosing the steps (74 atoms): 650 s on 16 vCPUs (Intel Xeon).", "rev-vdW-DF2 relaxation of a slab in our DFT code (54 atoms): 18 s on 16 vCPUs (AMD EPYC).", "rev-vdW-DF2 single point on a slab in our DFT code, with a search for lower electronic states, 3 runs (54 to 74 atoms): 10 to 330 s each on 16 vCPUs (AMD EPYC, Intel Xeon).", "r²SCAN+rVV10 single point on a slab in our DFT code, with a search for lower electronic states, 2 runs (54 to 74 atoms): 146 to 227 s each on 16 vCPUs (Intel Xeon).", "optB88-vdW single point on a slab in our DFT code, with a search for lower electronic states, 2 runs (54 to 74 atoms): 36 to 75 s each on 16 vCPUs (Intel Xeon).", "RPBE single point on a slab in our DFT code, with a search for lower electronic states, 2 runs (54 to 74 atoms): 21 to 42 s each on 16 vCPUs (AMD EPYC, Intel Xeon).", "searches for saddles and their ends with a learned potential, and not DFT (74 atoms): 35 s on one shared H100.", "rev-vdW-DF2 force constants of an adsorbate by finite differences in our DFT code, 4 runs (74 atoms): 326 to 608 s each on 16 vCPUs (AMD EPYC, Intel Xeon)."]}